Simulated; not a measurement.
{"formula": "ScPt6Cu", "space_group": "P4/mmm", "property": "electric field gradients and quadrupole couplings", "method": {"name": "r²SCAN", "program": "dft", "known_error": "These runs use's own PAW data, which differ from the ground state's."}, "notes": ["The gradients are for atoms at rest. Vzz is the tensor's principal value of largest size. A coupling is the size of eQVzz/h, for the isotope's tabulated quadrupole moment Q (Stone, IAEA, INDC(NDS)-0833, 2021). A site's number counts its element's sites in the structure's order.", "Spin–orbit coupling is left out, which can move the gradients at and beside Pt. In our tests it moved some heavy elements' by next to nothing, and Bi's in Bi₂Se₃ by over half."], "caution": "Some of these results are doubtful; see the notes after them.", "values": {"sites": {"Sc": {"Vzz_1e21_V_per_m2": -0.56, "asymmetry": 0.0, "isotope": "45Sc", "quadrupole_coupling_size_MHz": 2.98, "highest_NQR_line_MHz": 0.638}, "Pt1": {"Vzz_1e21_V_per_m2": -15.9, "asymmetry": 0.0, "Vzz_axis": "along c"}, "Pt2": {"Vzz_1e21_V_per_m2": -2.33, "asymmetry": 0.0, "Vzz_axis": "along c"}, "Pt3": {"Vzz_1e21_V_per_m2": -4.74, "asymmetry": 0.32, "Vzz_axis": "at right angles to c"}, "Cu": {"Vzz_1e21_V_per_m2": 0.64, "asymmetry": 0.0, "isotope": "63Cu", "quadrupole_coupling_size_MHz": 3.39, "highest_NQR_line_MHz": 1.7}}}, "structure": {"cell": {"a": 3.921, "c": 7.857}, "sites": [["Sc", "1a", 0, 0, 0], ["Pt", "1c", 0.5, 0.5, 0], ["Pt", "1d", 0.5, 0.5, 0.5], ["Pt", "4i", 0, 0.5, 0.2567], ["Cu", "1b", 0, 0, 0.5]], "relaxed_in": "r²SCAN", "starting_structure": "a calculated one from the Alexandria database"}, "ground_state": {"method": "r²SCAN", "program": "dft", "energy_above_hull_meV_per_atom": 10, "magnetic_order": "none"}, "notes_on_the_results": {"notes": ["At Pt3, a coarser mesh of k-points changes the gradient by 5%.", "By Löwdin's projections in the DFT code, Pt1's d orbitals hold 8.99 electrons, and dxy + dx²−y² − (dxz + dyz)/2 − dz² is +0.07, with z along the axis of Vzz; Pt2's d orbitals hold 8.97 electrons, and dxy + dx²−y² − (dxz + dyz)/2 − dz² is +0.09, with z along the axis of Vzz; Pt3's d orbitals hold 8.99 electrons, and dxy + dx²−y² − (dxz + dyz)/2 − dz² is +0.10, with z along the axis of Vzz. These counts move charge from anions to cations, so they compare only between sites with like neighbours, and to about 0.03 electron. A positive imbalance makes Vzz more positive, but uneven p orbitals, which aren't counted, often outweigh it.", "The gradient at Pt1, Pt2 and Pt3 is what is left of large parts that cancel.", "At Sc and Cu, a coarser mesh of k-points may change the gradient by up to a quarter, or by 0.04 × 10²¹ V/m² where it is small.", "We haven't compared a gradient at Pt1, Pt2 and Pt3 with measurement, so the known error doesn't cover it."]}, "run_times": {"this_property": ["r²SCAN single point with electric field gradients (8 atoms, 3,150 k-points): 97 s on 4 vCPUs (Intel Xeon).", "r²SCAN single point with electric field gradients on a coarser k-mesh as a check (8 atoms, 1,536 k-points): 59 s on 4 vCPUs (Intel Xeon).", "r²SCAN single point (8 atoms, 810 k-points): 28 s on 4 vCPUs (AMD EPYC).", "Together these used 12 vCPU-minutes."]}}